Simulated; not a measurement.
{"formula": "CrTiO4(SO4)", "space_group": "P1", "property": "refractive index and optical absorption", "method": {"name": "r²SCAN by independent particles, moved to HSE06's gap, without excitons, local fields, phonons or spin–orbit coupling", "program": "dft", "known_error": "In our tests on 54 crystals with direct gaps over 1.2 eV, it missed the refractive index measured below the gap by 3% on average, while Abbe numbers were about a quarter too high, and absorption near the edge was often only half the measured."}, "notes": ["The chromate ion also absorbs light below this gap, by an excitation within the ion, so the gap is no edge of absorption. The onsets and the Abbe number are then too high, and the index too low.", "The onsets share the error of HSE06's gap. We have no test on chromates, and in our tests on 35 oxides of other early transition metals with wide gaps, HSE06 lay 1.0 eV above the measured edge of absorption on average.", "Coordinates of k are in the reciprocal axes of the conventional cell.", "The remaining notes are on the crystal's structure and ground state.", "The gap in r²SCAN is typically 20 to 30% too narrow, by our tests."], "caution": "The crystal's structure or ground state is in some doubt; see the notes after the results.", "structure": {"cell": {"a": 8.6, "b": 8.631, "c": 8.843, "alpha": 116.55, "beta": 91.44, "gamma": 119.31}, "sites": [["Cr", "1a", 0, 0, 0], ["Cr", "1a", 0.0614, 0.5901, 0.4978], ["Cr", "1a", 0.7589, 0.0004, 0.478], ["Ti", "1a", 0.1661, 0.0854, 0.6657], ["Ti", "1a", 0.3738, 0.4878, 0.3043], ["Ti", "1a", 0.8637, 0.4965, 0.8261], ["S", "1a", 0.2373, 0.5316, 0.9768], ["S", "1a", 0.4891, 0.2998, 0.5007], ["S", "1a", 0.5379, 0.2879, -0.0092], ["O", "1a", 0.0024, 0.5693, 0.669], ["O", "1a", 0.0512, 0.9905, 0.8185], ["O", "1a", 0.0905, 0.579, 0.9769], ["O", "1a", 0.1627, 0.8374, 0.5483], ["O", "1a", 0.1946, 0.1839, 0.1741], ["O", "1a", 0.1596, 0.3351, 0.8001], ["O", "1a", 0.213, 0.5217, 0.4423], ["O", "1a", 0.2288, 0.4764, 0.1163], ["O", "1a", 0.3015, 0.1954, 0.5271], ["O", "1a", 0.4071, 0.2446, 0.8403], ["O", "1a", 0.4183, 0.6977, 0.0061], ["O", "1a", 0.5111, 0.154, 0.3601], ["O", "1a", 0.4998, 0.4633, 0.4716], ["O", "1a", 0.4916, 0.1042, -0.0129], ["O", "1a", 0.5389, 0.4474, 0.1574], ["O", "1a", 0.5481, 0.7795, 0.4173], ["O", "1a", 0.6358, 0.4229, 0.6757], ["O", "1a", 0.7286, 0.4015, 0.973], ["O", "1a", 0.7795, 0.0466, 0.3266], ["O", "1a", 0.7911, 0.2039, 0.6609], ["O", "1a", 0.8503, 0.0527, 0.0241], ["O", "1a", 0.8818, 0.4502, 0.3359], ["O", "1a", 0.914, 0.7632, 0.9726], ["O", "1a", 0.9273, 0.9637, 0.5144]], "relaxed_in": "r²SCAN", "starting_structure": "a calculated one from the Materials Project"}, "values": {"refractive_index_at_long_wavelengths": 2.01, "electronic_permittivity": 4.05, "refractive_index_at_589_nm": 2.12, "refractive_index_at_589_nm_by_polarisation": {"at 31° from c": 2.09, "at 31° from a": 2.12, "nearly perpendicular to the ac plane": 2.16}, "birefringence_at_long_wavelengths": 0.053, "birefringence_at_589_nm": 0.071, "abbe_number": 11, "onset_of_direct_absorption_at_1_per_μm_eV": 3.14, "onset_above_band_gap_eV": 0.07, "onset_of_direct_absorption_at_10_per_μm_eV": 3.57, "direct_absorption_at_589_nm_per_μm": 0, "efficiency_of_an_ideal_solar_cell_0.5_μm_thick_by_direct_absorption_percent": 3.2}, "ground_state": {"method": "r²SCAN", "program": "dft", "energy_above_hull_meV_per_atom": 26, "magnetic_order": "none"}, "notes_on_the_results": {"notes": ["Every transition is moved up by 1.08 eV, which makes the least direct gap 3.09 eV, as in HSE06. That is also its band gap, to within 0.02 eV.", "The transition across r²SCAN's least direct gap, at the zone-boundary point k = (0, 0.5, −0.5), is weak: its Kane energy 2|p|²/m is 0.01 eV, as a mean over polarisations. The first transition at that point whose mean Kane energy is 1 eV or more lies 2.23 eV higher.", "The polarisations' onsets lie close together: their spread, from where one reaches 1 per μm to where all do, is 0.05 eV.", "Up to 10 eV, the mean ε₂, smoothed by 0.1 eV, has a peak of 5.1 at 5.4 eV.", "Sunlight (AM1.5G) offers 1.5 mA/cm² above the band gap of 3.08 eV, of which a film 500 nm thick on a mirror, with no reflection at its front, absorbs 1.2. With only the radiative loss of a perfect absorber with that gap, a film's efficiency would be 3.2%.", "The remaining notes are on the crystal's structure and ground state.", "The crystal's relaxation moved far from the starting structure."]}, "run_times": {"this_property": ["HSE06 single point with band energies (33 atoms, 3×3×3 k-mesh, bands at 8 k-points): 51 s on 32 vCPUs (AMD EPYC).", "r²SCAN single point with independent-particle optics (33 atoms, 48 k-points, 252 bands, k·p interpolation between the k-points): 74 s on 16 vCPUs (AMD EPYC).", "r²SCAN single point with independent-particle optics (33 atoms, 48 k-points, 1 k-point for the optics, 78 empty bands): 47 s on 16 vCPUs (AMD EPYC).", "Together these used 59 vCPU-minutes."]}}